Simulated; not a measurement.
{"formula": "La2RhIr3As4", "space_group": "P-4m2", "property": "relaxed structure and formation energy", "method": {"name": "r²SCAN", "program": "dft", "known_error": "On compounds other than oxides and halides in our tests, it missed measured formation enthalpies by 0.06 eV per atom and volumes by 1.6% on average. Its competing phases and elements may have used any of our builds. Put on one zero, their energies agreed within 0.13 meV per atom in nine of ten, but about one magnetic run in fifty ended in another state."}, "notes": ["A learned potential took the relaxation's first steps, and DFT finished it. No distortion of lower symmetry was looked for, except any that an order of spins or orbitals brings, so the crystal may be unstable against one.", "The values with spin–orbit coupling rest on a further run, with no atom moved and the spins started along c. All the others leave it out.", "The hull is built from a list of measured and predicted phases of these elements, in the same method. Most of those were relaxed by a learned potential and then loosely by DFT, which in a few left the potential's cell as it was.", "In our tests the cohesive energies of 22 transition metals missed by 0.4 eV per atom on average, and a compound carries its elements' errors in proportion.", "The states at the Fermi level are averaged over about 0.1 eV.", "A label such as Ir1 counts that element's sites, in the structure's order.", "The formation energy is relative to double hcp La, fcc Rh, fcc Ir and black As (not its usual form).", "Our list of phases has no other structure of this formula, so none was compared.", "The magnetic orders were compared without spin–orbit coupling, which is strong on Rh, and can change which is lowest."], "caution": "Some of these results are doubtful; see the notes after them.", "values": {"formation_energy_eV_per_atom": -0.95, "energy_above_hull_meV_per_atom": 2, "cohesive_energy_eV_per_atom": 5.57, "band_gap_eV": 0.0, "states_at_fermi_level_per_eV_per_atom": 0.53, "unenhanced_sommerfeld_coefficient_mJ_per_K2_per_mol_of_atoms": 1.24, "density_g_per_cm3": 11.14, "volume_Å3_per_atom": 18.74, "magnetic_order": "ferromagnetic", "kind_of_order_is_decided_in_this_method": false, "net_moment_μB_per_formula_unit": 0.56, "formation_energy_with_spin_orbit_eV_per_atom": -0.941, "band_gap_with_spin_orbit_eV": 0.0, "states_at_fermi_level_with_spin_orbit_per_eV_per_atom": 0.55, "dimensions_of_bonding": 3, "is_polar": false, "nearest_neighbours_Å": {"Ir–As": 2.46, "Rh–As": 2.55, "La–As": 3.25}, "neighbours": {"La": "8 As (4 at 3.25 and 4 at 3.31 Å), 2 Rh at 3.33 Å and 7 Ir (2 at 3.33, 4 at 3.34 and 1 at 3.54 Å) [1 more As at 3.84 Å]", "Rh": "4 As at 2.55 Å, 4 Ir at 3.09 Å and 4 La at 3.33 Å [RhAs₄ tetrahedron, angles 106 to 118°]", "Ir1": "4 As at 2.55 Å, 4 Rh at 3.09 Å and 4 La at 3.33 Å [IrAs₄ tetrahedron, angles 106 to 118°]", "Ir2": "5 As (4 at 2.46 and 1 at 2.47 Å) and 5 La (4 at 3.34 and 1 at 3.54 Å) [distorted IrAs₅ square pyramid]", "As1 and As2": "4 Ir at 2.46 Å and 4 La at 3.25 Å", "As3": "3 Ir (1 at 2.47 and 2 at 2.55 Å), 2 Rh at 2.55 Å and 4 La at 3.31 Å"}, "shortest_distances_of_other_pairs_Å": {"Ir–Ir": 3.82}, "lowest_mixture_of_other_formulas": [{"formula": "LaRhIrAs2", "space_group": "P4/nmm", "share_of_atoms": 0.5, "formation_energy_eV_per_atom": -1.002, "structure_is_from": "OQMD"}, {"formula": "LaAs", "space_group": "Fm-3m", "share_of_atoms": 0.2, "formation_energy_eV_per_atom": -1.838, "structure_is_from": "the Materials Project"}, {"formula": "IrAs2", "space_group": "P2_1/c", "share_of_atoms": 0.15, "formation_energy_eV_per_atom": -0.555, "structure_is_from": "the Materials Project"}, {"formula": "Ir", "share_of_atoms": 0.15}], "energy_above_that_mixture_meV_per_atom": 2}, "structure": {"cell": {"a": 4.363, "c": 9.847}, "sites": [["La", "2g", 0, 0.5, 0.2554], ["Rh", "1a", 0, 0, 0], ["Ir", "1b", 0.5, 0.5, 0], ["Ir", "2g", 0, 0.5, 0.6148], ["As", "1c", 0.5, 0.5, 0.5], ["As", "1d", 0, 0, 0.5], ["As", "2g", 0, 0.5, 0.8657]], "relaxed_in": "r²SCAN", "before_relaxation": {"source": "a calculated one from the Alexandria database", "space_group": "P-4m2", "cell": {"a": 4.366, "c": 9.992}, "sites": [["La", "2g", 0, 0.5, 0.2538], ["Rh", "1a", 0, 0, 0], ["Ir", "1b", 0.5, 0.5, 0], ["Ir", "2g", 0, 0.5, 0.618], ["As", "1c", 0.5, 0.5, 0.5], ["As", "1d", 0, 0, 0.5], ["As", "2g", 0, 0.5, 0.8644]]}}, "notes_on_the_results": {"notes": ["Another state ties with parallel spins, which are shown by convention.", "Through its 8 As, La shares faces with 4 La and 5 Ir, edges with 4 La, 2 Rh and 2 Ir, and corners with 4 La, 4 Rh and 8 Ir. Through its 4 As, Rh shares edges with 4 La and 4 Ir, and corners with 8 La, 4 Rh (Rh–As–Rh 118°) and 4 Ir. Through its 4 As, Ir1 shares edges with 4 La and 4 Rh, and corners with 8 La and 8 Ir (Ir–As–Ir 118 to 121°). Through its 5 As, Ir2 shares faces with 5 La, edges with 4 Ir, and corners with 4 La, 2 Rh and 6 Ir (Ir–As–Ir 121 to 125°).", "The magnetic order is undecided, since the lowest states are too close to rank with confidence. DFT often gives a metal weak moments that the real one lacks, so this one's may not be real."]}, "run_times": {"relaxation_and_ground_state": ["The learned potential PET-MAD, first guess at the structure, which DFT may not use (10 atoms): 14 s on 4 vCPUs (AMD EPYC).", "r²SCAN single point, 7 runs (10 atoms): from 11 s (192 k-points, light settings) to 29 s (200 k-points, spin-polarised, light settings) on 4 vCPUs (AMD EPYC), summing to 2.5 min.", "r²SCAN single point, 10 runs (spin-polarised): from 18 s (20 atoms, 98 k-points, light settings) to 47 s (40 atoms, 64 k-points, light settings) on 16 vCPUs (AMD EPYC), summing to 4.5 min.", "r²SCAN relaxation, 3 runs (spin-polarised): from 26 s (10 atoms, 196 k-points, 5 steps) to 72 s (20 atoms, 256 k-points, 4 steps) on 16 vCPUs (AMD EPYC), summing to 2.1 min.", "r²SCAN single point, 2 runs (20 atoms, spin-polarised, light settings): 74 s (96 k-points) and 86 s (128 k-points) on 16 vCPUs (AMD EPYC).", "r²SCAN single point with band energies (10 atoms, 512 k-points, bands at 126 k-points, spin-polarised): 31 s on 16 vCPUs (AMD EPYC).", "r²SCAN single point with density of states (10 atoms, 147 k-points, 1,176-point k-mesh for the density of states, spin-polarised): 19 s on 16 vCPUs (AMD EPYC).", "r²SCAN+SOC single point with density of states (10 atoms, 147 k-points, 1,176-point k-mesh for the density of states): 58 s on 16 vCPUs (AMD EPYC).", "Together these used 3.2 vCPU-hours."]}}